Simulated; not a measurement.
{"formula": "BiSe2", "space_group": "C2/m", "property": "band gap under pressure", "method": {"name": "r²SCAN+rVV10, from cells of slightly less and more volume with the shape and atoms relaxed, at 0 K", "program": "dft", "known_error": "In our tests of r²SCAN on nine mostly stiff crystals without moments, the gap's dE/d ln V was on average 1.0 eV from the measured one and its dE/dP 7 meV per GPa, though a soft crystal's error per GPa can be many times that."}, "notes": ["The remaining notes are on the crystal's structure and ground state.", "A crystal with this formula and space group has been made, but this one began from another, predicted structure, and needn't have the same arrangement of atoms.", "The ground state's two gaps alone don't show whether spin–orbit coupling has inverted the bands.", "Without spin–orbit coupling, the gap in r²SCAN+rVV10 of a compound of Pb, Bi or Po can be far wider than the real one, as it is in PbTe and Bi₂Te₃.", "With spin–orbit coupling a gap in r²SCAN+rVV10 is usually too narrow, unless the bands are inverted, so it needn't be nearer the real one than the gap without."], "caution": "Some of these results are doubtful; see the notes after them.", "structure": {"cell": {"a": 9.819, "b": 4.335, "c": 8.095, "beta": 94.78}, "sites": [["Bi", "4i", 0.1917, 0, 0.2197], ["Se", "4i", 0.1305, 0, 0.8544], ["Se", "4i", 0.3869, 0, 0.5338]], "relaxed_in": "r²SCAN+rVV10", "starting_structure": "a calculated one from the Alexandria database"}, "values": {"gap_slope_with_pressure_meV_per_GPa": null, "gap_slope_with_log_volume_eV": null, "least_direct_gap_slope_with_log_volume_eV": null, "hydrostatic_bulk_modulus_GPa": 46.9}, "ground_state": {"method": "r²SCAN+rVV10", "program": "dft", "energy_above_hull_meV_per_atom": 76, "band_gap_eV": 0.58, "band_gap_with_spin_orbit_eV": 0.41, "magnetic_order": "none"}, "notes_on_the_results": {"notes": ["With 2% less and more volume (steps of 0.02 in ln V), and the shape and atoms relaxed, the pressure changes by +1.00 and −0.88 GPa, which is a bulk modulus of 46.9 GPa. Each 1% of volume changes a by 0.25%, b by 0.41% and c by 0.33%, and the angles too.", "The r²SCAN+rVV10 gap changes by −98 meV when squeezed and by +65 meV when stretched. Those make no single slope. The squeezed side alone gives a dE/d ln V of 4.88 eV and the stretched side 3.23, and neither counts as a result.", "The least direct gap changes by +75 meV when squeezed and by −85 meV when stretched. Those make no single slope. The squeezed side alone gives a dE/d ln V of −3.74 eV and the stretched side −4.26, and neither counts as a result.", "Spin–orbit coupling may invert the bands, and these values, which leave it out, could then be far off.", "The remaining notes are on the crystal's structure and ground state.", "Another structure of this formula, one from the Materials Project in space group C2/m too but with its atoms arranged differently, lies 61 meV per atom below the crystal."]}, "run_times": {"this_property": ["r²SCAN+rVV10 relaxation in a fixed cell, 9 runs (6 atoms, 240 k-points): from 9 s (3 steps) to 22 s (6 steps) on 16 vCPUs (AMD EPYC), summing to 2.4 min.", "r²SCAN+rVV10 single point with band energies, 3 runs (6 atoms, bands at 60 k-points): from 11 s (144 k-points) to 13 s (128 k-points) on 4 vCPUs (AMD EPYC), summing to 36 s.", "Together these used 40 vCPU-minutes."]}}